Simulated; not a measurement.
{"formula": "C8H12ClCu", "space_group": "P-1", "property": "spin–orbit splittings at the band edges", "method": {"name": "r²SCAN with spin–orbit coupling", "program": "dft", "known_error": "In our tests on 11 semiconductors with no atom heavier than tellurium, r²SCAN's split-off energies were typically 5% under the measured ones (in Carrier and Wei, arXiv:cond-mat/0403409), while its gaps are usually too narrow, and its spin splittings have had only one test against measurement (Sakano et al., arXiv:1205.3005)."}, "notes": ["The bands, and so the gap, were made self-consistent with spin–orbit coupling, with no atom moved.", "The crystal has an inversion, which with time reversal keeps every level twofold, so no band's spins are split.", "Coordinates of k are in the reciprocal axes of the conventional cell.", "The remaining notes are on the crystal's structure and ground state.", "r²SCAN binds monovalent Cu in halides too weakly against divalent Cu and the metal, by 0.3 to 0.5 eV for each Cu atom in our tests against measurement. So it makes the real CuCl, CuBr and CuI unstable, and halides with less Cu too stable.", "r²SCAN+rVV10 puts Cu's and Ag's filled d levels too high, so such a compound's gap is typically 0.6 to 1.1 eV too narrow, and can close."], "values": {"r²SCAN_gap_without_the_coupling_eV": 3.88, "r²SCAN_gap_with_the_coupling_eV": 3.86, "valence_top_at": "zone-boundary point k = (0, 0.5, 0)", "conduction_bottom_at": "zone-boundary point k = (0, 0.5, 0.5)", "valence_spin_splitting_meV": 0, "valence_spin_splitting_coefficient_α_eV_Å": 0, "conduction_spin_splitting_meV": 0, "conduction_spin_splitting_coefficient_α_eV_Å": 0}, "structure": {"cell": {"a": 5.161, "b": 7.511, "c": 10.692, "alpha": 82.21, "beta": 87.88, "gamma": 81.47}, "sites": [["Cu", "2i", 0.2348, 0.4356, 0.077], ["C", "2i", 0.0763, 0.8687, 0.6585], ["C", "2i", 0.2023, 0.7273, 0.5728], ["C", "2i", 0.2163, 0.5267, 0.6286], ["C", "2i", 0.256, 0.9967, 0.6973], ["C", "2i", 0.4021, 0.9242, 0.8213], ["C", "2i", 0.4622, 0.4492, 0.7062], ["C", "2i", 0.4823, 0.4224, 0.2104], ["C", "2i", 0.4964, 0.2688, 0.1759], ["H", "2i", -0.0063, 0.7989, 0.744], ["H", "2i", 0.0911, 0.0485, 0.3908], ["H", "2i", 0.0429, 0.5092, 0.6886], ["H", "2i", 0.0892, 0.7476, 0.4862], ["H", "2i", 0.1404, 0.1272, 0.7112], ["H", "2i", 0.2116, 0.4428, 0.5528], ["H", "2i", 0.2668, 0.9398, 0.9016], ["H", "2i", 0.3679, 0.5762, 0.3569], ["H", "2i", 0.3997, 0.7549, 0.5429], ["H", "2i", 0.3983, 0.0244, 0.621], ["H", "2i", 0.4374, 0.3186, 0.7604], ["H", "2i", 0.4399, -0.0025, 0.1662], ["Cl", "2i", 0.026, 0.2927, 0.9471]], "relaxed_in": "r²SCAN+rVV10", "starting_structure": "a measured one from the Crystallography Open Database"}, "ground_state": {"method": "r²SCAN+rVV10", "program": "dft", "energy_above_hull_meV_per_atom": 144, "magnetic_order": "none"}, "notes_on_the_results": {"notes": ["Without the coupling, neither edge is a threefold level that lies clear of the other bands, so no split-off energy is given.", "The remaining notes are on the crystal's structure and ground state.", "Its volume ends 6% smaller than in the measured structure from which it began. The calculation leaves out thermal and zero-point expansion."]}, "run_times": {"this_property": ["r²SCAN single point, 2 runs (44 atoms): 5 s (24 k-points) and 15 s (105 k-points) on 16 vCPUs (AMD EPYC).", "r²SCAN single point with band energies, 3 runs (44 atoms, 24 k-points): from 10 s (bands at 45 k-points) to 17 s (bands at 108 k-points) on 16 vCPUs, summing to 42 s.", "r²SCAN+SOC single point with band energies (44 atoms, 24 k-points, with a search for the band edges over many further k-points): 19 s on 16 vCPUs (AMD EPYC).", "Together these used 22 vCPU-minutes."]}}